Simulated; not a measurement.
{"formula": "Ag2TeSe2S", "space_group": "Cc", "property": "Raman spectrum", "method": {"name": "harmonic modes at Γ, from force constants by displacements in r²SCAN+rVV10, and Born charges and Raman tensors by perturbation theory in r²SCAN, with Placzek's formula for a powder's areas at 532 nm and 300 K, off resonance", "program": "The DFT code, with our own scripts for the modes, their symmetries and their areas", "known_error": "In our tests on 40 insulators, half of 110 measured Raman lines were met within 1.4%, and nine in ten within 7%; the line of largest area was the one that is measured strongest in 8 of 10 crystals (whose spectra we took from memory), and no efficiency was set against a measured one."}, "notes": ["Strongest means of largest area. Widths aren't calculated, and a narrow line may stand taller.", "Only a few kinds of bond are examined in naming a mode's motion, so it may also stretch others.", "Stability away from Γ wasn't calculated.", "The values leave out spin–orbit coupling.", "The remaining notes are on the crystal's structure and ground state.", "r²SCAN+rVV10 puts Cu's and Ag's filled d levels too high, so such a compound's gap is typically 0.6 to 1.1 eV too narrow, and can close."], "caution": "Some of these results are doubtful; see the notes after them.", "structure": {"cell": {"a": 6.983, "b": 11.809, "c": 7.485, "beta": 113.1}, "sites": [["Ag", "4a", 0, 0.0753, 0], ["Ag", "4a", 0.0238, 0.2635, 0.5099], ["Te", "4a", 0.4996, 0.0958, 0.4971], ["Se", "4a", 0.2488, 0.3889, 0.8168], ["Se", "4a", 0.2507, 0.0569, 0.7851], ["S", "4a", 0.2896, 0.2554, 0.3453]], "relaxed_in": "r²SCAN+rVV10", "starting_structure": "a calculated one from the Open Quantum Materials Database"}, "values": {"lines_allowed_by_symmetry": 33, "strongest_line_cm-1": 193, "strongest_line_percent_of_area": 19, "strongest_line_efficiency_1e-9_per_cm_per_sr": 84000, "total_efficiency_1e-9_per_cm_per_sr": 430000, "lines": [{"frequency_cm-1": 34, "symmetry": "A″", "area_percent_of_strongest": null, "kinetic_energy_and_motion": "Ag 75%"}, {"frequency_cm-1": 39, "symmetry": "A″", "area_percent_of_strongest": null, "kinetic_energy_and_motion": "Ag 85%"}, {"frequency_cm-1": 40, "symmetry": "A′", "area_percent_of_strongest": null, "kinetic_energy_and_motion": "Ag 76%"}, {"frequency_cm-1": 44, "symmetry": "A′", "area_percent_of_strongest": null, "kinetic_energy_and_motion": "Ag 87%"}, {"frequency_cm-1": 45, "symmetry": "A′", "area_percent_of_strongest": null, "kinetic_energy_and_motion": "Ag 74%"}, {"frequency_cm-1": 48, "symmetry": "A″", "area_percent_of_strongest": null, "kinetic_energy_and_motion": "Ag 89%"}, {"frequency_cm-1": 54, "symmetry": "A″", "area_percent_of_strongest": 6, "kinetic_energy_and_motion": "Ag 56%, Te 28%, Se 16%"}, {"frequency_cm-1": 57, "symmetry": "A′", "area_percent_of_strongest": 5, "kinetic_energy_and_motion": "Ag 73%"}, {"frequency_cm-1": 63, "symmetry": "A″", "area_percent_of_strongest": 2, "kinetic_energy_and_motion": "Ag 59%, Se 22%, Te 16%"}, {"frequency_cm-1": 67, "symmetry": "A″", "area_percent_of_strongest": 14, "kinetic_energy_and_motion": "Ag 37%, Te 33%, Se 25%"}, {"frequency_cm-1": 71, "symmetry": "A′", "area_percent_of_strongest": 5, "kinetic_energy_and_motion": "Ag 60%, Se 25%"}, {"frequency_cm-1": 84, "symmetry": "A′", "area_percent_of_strongest": 19, "kinetic_energy_and_motion": "Te 56%, Se 17%, Ag 16%"}, {"frequency_cm-1": 85, "symmetry": "A″", "area_percent_of_strongest": 5, "kinetic_energy_and_motion": "Se 38%, Ag 32%, Te 26%"}, {"frequency_cm-1": 88, "symmetry": "A′", "area_percent_of_strongest": 9, "kinetic_energy_and_motion": "Se 50%, Ag 30%, Te 20%"}, {"frequency_cm-1": 101, "symmetry": "A′", "area_percent_of_strongest": 4, "kinetic_energy_and_motion": "Se 58%, Ag 23%"}, {"frequency_cm-1": 107, "symmetry": "A″", "area_percent_of_strongest": 6, "kinetic_energy_and_motion": "Te 47%, Se 25%"}, {"frequency_cm-1": 115, "symmetry": "A″", "area_percent_of_strongest": 2, "kinetic_energy_and_motion": "Se 74%"}, {"frequency_cm-1": 118, "symmetry": "A′", "area_percent_of_strongest": 9, "kinetic_energy_and_motion": "Se 66%, Te 21%"}, {"frequency_cm-1": 122, "symmetry": "A″", "area_percent_of_strongest": 1, "kinetic_energy_and_motion": "Se 81%"}, {"frequency_cm-1": 133, "symmetry": "A′", "area_percent_of_strongest": 4, "kinetic_energy_and_motion": "Se 86%"}, {"frequency_cm-1": 149, "symmetry": "A″", "area_percent_of_strongest": 2, "kinetic_energy_and_motion": "Se 66%, Ag 28%"}, {"frequency_cm-1": 159, "symmetry": "A″", "area_percent_of_strongest": 22, "kinetic_energy_and_motion": "Se 60%, Ag 32%"}, {"frequency_cm-1": 161, "symmetry": "A′", "area_percent_of_strongest": 65, "kinetic_energy_and_motion": "Se 50%, Ag 28%"}, {"frequency_cm-1": 174, "symmetry": "A′", "area_percent_of_strongest": 41, "kinetic_energy_and_motion": "Se 38%, S 29%, Te 19%"}, {"frequency_cm-1": 177, "symmetry": "A″", "area_percent_of_strongest": 21, "kinetic_energy_and_motion": "S 56%, Se 25%; stretches Ag–S"}, {"frequency_cm-1": 179, "symmetry": "A″", "area_percent_of_strongest": 17, "kinetic_energy_and_motion": "Se 58%, Te 40%"}, {"frequency_cm-1": 191, "symmetry": "A′", "area_percent_of_strongest": 36, "kinetic_energy_and_motion": "Se 38%, S 31%, Te 26%"}, {"frequency_cm-1": 193, "symmetry": "A′", "area_percent_of_strongest": 100, "kinetic_energy_and_motion": "Se 56%, Te 29%"}, {"frequency_cm-1": 204, "symmetry": "A″", "area_percent_of_strongest": 12, "kinetic_energy_and_motion": "Se 51%, Te 27%, S 19%"}, {"frequency_cm-1": 221, "symmetry": "A′", "area_percent_of_strongest": 12, "kinetic_energy_and_motion": "S 75%, Ag 17%; stretches Ag–S"}, {"frequency_cm-1": 237, "symmetry": "A″", "area_percent_of_strongest": 1, "kinetic_energy_and_motion": "S 83%; stretches Ag–S"}, {"frequency_cm-1": 318, "symmetry": "A′", "area_percent_of_strongest": 73, "kinetic_energy_and_motion": "S 85%; stretches Te–S"}, {"frequency_cm-1": 322, "symmetry": "A″", "area_percent_of_strongest": 22, "kinetic_energy_and_motion": "S 82%, Te 16%; stretches Te–S"}], "optical_modes_by_where_symmetry_allows_them": {"Raman and infrared": "16A′ + 17A″"}, "mean_electronic_permittivity": 13.38}, "ground_state": {"method": "r²SCAN+rVV10", "program": "dft", "energy_above_hull_meV_per_atom": 3, "magnetic_order": "none"}, "notes_on_the_results": {"notes": ["Its lines under 50 cm⁻¹ aren't counted among the strongest, in the shares or in the efficiencies. They lie close to the laser's own line, and their areas go nearly as the inverse square of an unsure frequency. As calculated, and in percent of the strongest line above 50 cm⁻¹, those areas are 5 at 34, 4 at 39, 65 at 40, 3 at 44, 5 at 45 and 2 at 48 cm⁻¹.", "The line at 318 cm⁻¹ is 73% as strong as the strongest, so the calculation's error could make them change places.", "In the vibration at 193 cm⁻¹, with the largest move of an atom taken as 0.1 Å, the first-order changes of length include +0.02 Å for Te–S (2.39 Å long), +0.06 Å for Ag–S (2.48 to 2.60 Å long), −0.16 to −0.05 Å for Te–Se (2.57 to 2.59 Å long) and −0.02 to +0.04 Å for Ag–Se (2.61 to 2.91 Å long, and changing most at 2.61).", "For the three strongest lines above 50 cm⁻¹, the sites with at least 15% of the kinetic energy are: Se2 (44%) and Te (29%) in the A′ line at 193 cm⁻¹; S (85%) in the A′ line at 318 cm⁻¹; Se1 (49%) and Ag2 (27%) in the A′ line at 161 cm⁻¹. An element's sites are numbered in the structure's order.", "With a least direct gap of only 0.74 eV in r²SCAN+rVV10, the Raman strengths are rough, and in our test a gap of 1.2 eV gave ZnO the wrong strongest line. They grow fast as a gap narrows, so any error in the gap shows in them, and a laser of 2.33 eV that is near the real gap, or above it, gives other strengths, by resonance.", "Polar modes are given at their transverse frequencies, with only the Raman area that is scattered within about 15 cm⁻¹ of those. Their longitudinal and oblique waves scatter at other frequencies, up to 336 cm⁻¹, and are left out of the lines, the total and the shares.", "The remaining notes are on the crystal's structure and ground state.", "The crystal's relaxation moved far from the starting structure."]}, "run_times": {"this_property": ["r²SCAN+rVV10 finite-difference Γ-point phonons with their ground state (12 atoms, 135 k-points): 5.6 min on 16 vCPUs (AMD EPYC).", "r²SCAN DFPT permittivity and Born charges with their ground state (12 atoms, 135 k-points, further k-points of its own for the field's response): 2.6 min on 16 vCPUs (AMD EPYC).", "r²SCAN DFPT Raman tensors and χ⁽²⁾ with their ground state (12 atoms, 48 k-points, 448-point k-mesh for the density and further k-points of its own for the field's response): 25 min on 16 vCPUs (Intel Xeon).", "Together these used 8.8 vCPU-hours."]}}